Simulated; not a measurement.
{"formula": "Y2Co12Si7", "space_group": "P-6", "property": "relaxed structure and formation energy", "method": {"name": "r²SCAN", "program": "dft", "known_error": "On magnetic metals in our tests, it missed measured formation enthalpies by 0.08 eV per atom and volumes by 2% on average. Its competing phases and elements may have used any of our builds. Put on one zero, their energies agreed within 0.13 meV per atom in nine of ten, but about one magnetic run in fifty ended in another state."}, "notes": ["A learned potential took the relaxation's first steps, and DFT finished it. No distortion of lower symmetry was looked for, except any that an order of spins or orbitals brings, so the crystal may be unstable against one.", "The hull is built from a list of measured and predicted phases of these elements, in the same method. Most of those were relaxed by a learned potential and then loosely by DFT, which in a few left the potential's cell as it was.", "In our tests the cohesive energies of 22 transition metals missed by 0.4 eV per atom on average, and a compound carries its elements' errors in proportion.", "The states at the Fermi level are averaged over about 0.1 eV.", "A label such as Y1 counts that element's sites, in the structure's order.", "The formation energy is relative to hcp Y (ferromagnetic in r²SCAN, unlike the real metal; the moments lower that metal by about 40 meV per Y atom), ferromagnetic fcc Co (lower in r²SCAN than its usual form) and diamond Si.", "Our list of phases has no other structure of this formula, so none was compared.", "r²SCAN puts the magnetic metals Cr, Fe and Co too low in energy beside many of their compounds, so one that has been made can seem unstable, most of all where that element is among its competing phases. In our tests, the formation energies of CoSb, Co₂P, Zr₂Co, HfCo₂, FeGe, FeSi and Cr₃Si lay about 0.1 to 0.2 eV per atom above measured ones, but those of Pt's alloys with Cr or Fe (CrPt₃, FePt, FePt₃ and Fe₃Pt) lay about as far below.", "r²SCAN can give a metal moments that are too large, or that the real one lacks, and can choose the wrong order."], "values": {"formation_energy_eV_per_atom": -0.463, "energy_above_hull_meV_per_atom": 36, "cohesive_energy_eV_per_atom": 5.11, "band_gap_eV": 0.0, "states_at_fermi_level_per_eV_per_atom": 0.57, "unenhanced_sommerfeld_coefficient_mJ_per_K2_per_mol_of_atoms": 1.34, "density_g_per_cm3": 6.94, "volume_Å3_per_atom": 12.32, "magnetic_order": "ferromagnetic", "kind_of_order_is_decided_in_this_method": true, "net_moment_μB_per_formula_unit": 3.77, "dimensions_of_bonding": 3, "is_polar": false, "nearest_neighbours_Å": {"Co–Si": 2.17, "Y–Si": 2.91}, "neighbours": {"Y1": "6 Si at 2.91 Å, 12 Co (6 at 3.00, 3 at 3.05 and 3 at 3.15 Å) and 2 Y at 3.66 Å", "Y2": "6 Si at 2.91 Å, 9 Co (6 at 2.97 and 3 at 3.12 Å) and 2 Y at 3.66 Å [3 more Co at 3.56 Å]", "Co1 and Co3": "4 Si at 2.29 to 2.35 Å, 5 Co at 2.44 to 2.91 Å and 3 Y at 2.97 to 3.15 Å", "Co2": "4 Si (1 at 2.17, 1 at 2.20 and 2 at 2.27 Å), 7 Co at 2.44 to 2.70 Å and 1 Y at 3.05 Å", "Co4": "5 Si (1 at 2.31, 2 at 2.47 and 2 at 2.49 Å) and 9 Co at 2.58 to 2.91 Å", "Si1": "9 Co (3 at 2.17 and 6 at 2.47 Å) [tricapped trigonal prism]", "Si2": "7 Co at 2.20 to 2.49 Å and 2 Y at 2.91 Å", "Si3": "7 Co at 2.27 to 2.35 Å and 2 Y at 2.91 Å"}, "shortest_distances_of_other_pairs_Å": {"Si–Si": 3.2}, "lowest_mixture_of_other_formulas": [{"formula": "Co3Si", "space_group": "Fm-3m", "share_of_atoms": 0.476, "formation_energy_eV_per_atom": -0.24, "structure_is_by_analogy": true}, {"formula": "YCo2Si2", "space_group": "I4/mmm", "share_of_atoms": 0.476, "formation_energy_eV_per_atom": -0.76, "structure_is_from": "the Materials Project"}, {"formula": "CoSi", "space_group": "P2_13", "share_of_atoms": 0.048, "formation_energy_eV_per_atom": -0.479, "structure_is_from": "the Materials Project"}], "energy_above_that_mixture_meV_per_atom": 36}, "structure": {"cell": {"a": 9.032, "c": 3.664}, "sites": [["Y", "1a", 0, 0, 0], ["Y", "1d", "1/3", "2/3", 0.5], ["Co", "3j", 0.1021, 0.3881, 0], ["Co", "3j", 0.3894, 0.2044, 0], ["Co", "3k", 0.046, 0.7633, 0.5], ["Co", "3k", 0.5552, 0.122, 0.5], ["Si", "1e", "2/3", "1/3", 0], ["Si", "3j", 0.0633, 0.6197, 0], ["Si", "3k", 0.2685, 0.0399, 0.5]], "relaxed_in": "r²SCAN", "before_relaxation": {"source": "a calculated one from the Alexandria database", "space_group": "P-6", "cell": {"a": 9.126, "c": 3.654}, "sites": [["Y", "1a", 0, 0, 0], ["Y", "1d", "1/3", "2/3", 0.5], ["Co", "3j", 0.1039, 0.3894, 0], ["Co", "3j", 0.3893, 0.2052, 0], ["Co", "3k", 0.0461, 0.7646, 0.5], ["Co", "3k", 0.548, 0.1116, 0.5], ["Si", "1e", "2/3", "1/3", 0], ["Si", "3j", 0.0627, 0.6179, 0], ["Si", "3k", 0.2675, 0.04, 0.5]]}}, "notes_on_the_results": {"notes": ["The relaxed crystal is itself among the listed phases, one from Alexandria."]}, "run_times": {"relaxation_and_ground_state": ["The learned potential PET-OMat, first guess at the structure, which DFT may not use (21 atoms): 8 s on 4 vCPUs (Intel Xeon).", "r²SCAN single point (21 atoms, 63 k-points, spin-polarised): 31 s on 4 vCPUs (AMD EPYC).", "r²SCAN single point, 14 runs: from 11 s (21 atoms, 275 k-points, light settings) to 5.0 min (42 atoms, 252 k-points, spin-polarised) on 16 vCPUs, summing to 17 min.", "r²SCAN relaxation, 2 runs (spin-polarised, 6 steps): 43 s (21 atoms, 160 k-points) and 1.9 min (42 atoms, 80 k-points) on 16 vCPUs (AMD EPYC).", "r²SCAN single point with band energies (21 atoms, 504 k-points, bands at 132 k-points, spin-polarised): 92 s on 16 vCPUs (AMD EPYC).", "Together these used 5.6 vCPU-hours."]}}